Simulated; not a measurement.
{"formula": "KGaH3BP2O10", "space_group": "C2/c", "property": "refractive index and optical absorption", "method": {"name": "r²SCAN by independent particles, moved to HSE06's gap, without excitons, local fields, phonons or spin–orbit coupling", "program": "dft", "known_error": "In our tests on 54 crystals with direct gaps over 1.2 eV, it missed the refractive index measured below the gap by 3% on average, while Abbe numbers were about a quarter too high, and absorption near the edge was often only half the measured."}, "notes": ["The onsets share the error of HSE06's gap. In our tests on 19 crystals other than halides to which it gave over 6 eV, HSE06 missed the measured gap, mostly an edge of absorption, by 0.65 eV on average, and was usually too narrow.", "The remaining notes are on the crystal's structure and ground state.", "The gap in r²SCAN is typically 20 to 30% too narrow, by our tests."], "values": {"refractive_index_at_long_wavelengths": 1.59, "electronic_permittivity": 2.54, "refractive_index_at_589_nm": 1.6, "refractive_index_at_589_nm_by_polarisation": {"at 50° from c": 1.58, "along b": 1.6, "at 24° from a": 1.63}, "birefringence_at_long_wavelengths": 0.042, "birefringence_at_589_nm": 0.043, "abbe_number": 89, "onset_of_direct_absorption_at_1_per_μm_eV": 7.66, "onset_above_band_gap_eV": 0.53, "onset_of_direct_absorption_at_10_per_μm_eV": 8.64, "direct_absorption_at_589_nm_per_μm": 0, "efficiency_of_an_ideal_solar_cell_0.5_μm_thick_by_direct_absorption_percent": 0.0}, "structure": {"cell": {"a": 10.845, "b": 8.169, "c": 9.292, "beta": 116.41}, "sites": [["K", "4e", 0, 0.1313, 0.25], ["Ga", "4c", 0.25, 0.25, 0], ["H", "4d", 0.25, 0.25, 0.5], ["H", "8f", -0.0055, 0.3064, 0.9235], ["B", "4e", 0, 0.5432, 0.25], ["P", "8f", 0.2356, 0.0659, 0.6862], ["O", "8f", 0.063, 0.3559, 0.8966], ["O", "8f", 0.1044, 0.4357, 0.2424], ["O", "8f", 0.1778, 0.0987, 0.1053], ["O", "8f", 0.1812, 0.2085, 0.5651], ["O", "8f", 0.1938, 0.0948, 0.82]], "relaxed_in": "r²SCAN", "starting_structure": "a measured one from the Crystallography Open Database"}, "ground_state": {"method": "r²SCAN", "program": "dft", "energy_above_hull_meV_per_atom": 0, "magnetic_order": "none"}, "notes_on_the_results": {"notes": ["Every transition is moved up by 1.24 eV, which makes the least direct gap 7.13 eV, as in HSE06. That is also its band gap.", "The transition across r²SCAN's least direct gap, at Γ, is forbidden or nearly so: its Kane energy 2|p|²/m is under 0.01 eV. The first transition at that point whose mean Kane energy is 1 eV or more lies 1.34 eV higher.", "Direct absorption that is under 1 per μm, but can still matter in a thick piece, begins at the least direct gap of 7.13 eV.", "Some polarisation reaches 1 per μm at 7.58 eV, and at 8.27 eV all of them do, a spread of 0.69 eV. The first polarisation lies at 9° from c and the last at 10° from a, 64° apart.", "Up to 14 eV, the mean ε₂, smoothed, has a peak of 3.0 at 13.1 eV."]}, "run_times": {"this_property": ["HSE06 single point with band energies (36 atoms, 16 k-points, bands at 3 k-points): 27 s on 16 vCPUs (AMD EPYC).", "r²SCAN single point with independent-particle optics, 2 runs (36 atoms, 48 k-points): 14 s (1 k-point for the optics, 64 empty bands) and 2.8 min (94 empty bands) on 16 vCPUs (AMD EPYC).", "Together these used 56 vCPU-minutes."]}}